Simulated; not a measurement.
{"material": "Pd(111) on NaTaO₃(120) (orthorhombic perovskite structure)", "family": "metal films on oxides and halides", "design": {"metal": "Pd(111)", "substrate": "NaTaO3(120)"}, "interface": "Pd(111) on NaTaO₃(120) (orthorhombic perovskite structure)", "metal_structure": "fcc", "model": "A clean film on a clean face, at 0 K. It is strained to a common cell with at least six of its atoms to a layer, and never to a smaller one or a multiple of that, even where the two lattices match, so it usually meets the face at many different sites. The work of adhesion is the work to part them, or twice the metal's surface energy if that is less. The contact angle follows from it by the Young–Dupré equation.", "method": "r²SCAN+rVV10 with PAW at 450 eV, in the DFT code. The learned potential PET-MAD searched for the face's reconstruction and the film's placing, and DFT relaxed the lowest that it found, with the ceramic's lower half held and the film's outer layers rigid. There is no dipole correction. Each material's crystal and surface energy, and an insulator's band edges, were calculated once beforehand, and aren't among this design's timed runs.", "check_against_measurements": {"summary": "The work of adhesion was compared with published wetting, mostly read at second hand (Harding 1970, Ogino 1973, Li 1992, Gladkikh 2015, and others). Nearly all is of liquid drops, whose works were divided by 0.78, the median ratio of the liquids' measured tensions to the calculated surface energies. On 46 pairs, changes were 0.73 J/m² off, against 0.84 for predicting none, but changes of substrate alone were no better than predicting none, and Fe, Co and Ni on silica came out about 1 J/m² too low. So the least change is supported only for a change of metal. A single contact angle, fitted to all pairs, does better, at 0.60. Pairs that reacted in the laboratory were left out, though some are allowed here, such as Ti on MgO. The angle was not scored, and the height and the barrier are unchecked. Three pairs that were found later, on Y₂O₃ and BaTiO₃, were missed by 0.4 to 0.6 J/m², and leave those figures nearly as they are. Only 16 of the listed crystals were compared, so the rest are unchecked, as are films of Sb, Bi and compounds.", "properties": {"work of adhesion": {"bar": "missed, with an error in a change of 0.73 J/m² where at most 0.45 was allowed, and 73% of signs right where 80% were needed", "least_change_taken_as_resolved": "0.8 J/m²"}}, "failed": {"a work of adhesion's change between two substrates": "an error in a change of 0.68 J/m², against a bar of 0.45 and 0.60 for predicting no change"}}, "known_limit": "The work to part is the strained film's, while the metal's surface energy is the unstrained one. The contact angle, the cap on the work of adhesion and any interface energy therefore mix the two, and may be biased where the strain changes the film's area by over 5%, as it does in this cell. The size of that bias wasn't calculated.", "warnings": ["There is no Hubbard U, and no spin unless the metal is a magnet, so electrons that pass to the oxide's cations are poorly described."], "work_of_adhesion_J_per_m2": 0.88, "work_to_part_J_per_m2": 0.88, "work_to_part_before_sides_relax_J_per_m2": 1.73, "work_to_part_by_PET_MAD_J_per_m2": 0.48, "given_back_as_sides_relax_J_per_m2": {"film": 0.05, "ceramic": 0.8}, "contact_angle_degrees": 122, "metal_surface_energy_J_per_m2": 1.89, "ceramic_surface_energy_mean_of_both_faces_J_per_m2": 1.39, "first_layer_above_highest_ceramic_atom_angstrom": 1.7, "first_layer_to_nearest_ceramic_atom": {"Pd–O": {"least_angstrom": 2.06, "mean_angstrom": 2.63, "film_atoms": 12, "film_atoms_near_the_least": 5, "near_means_within_angstrom": 0.35}, "Pd–Na": {"least_angstrom": 2.77, "mean_angstrom": 3.42, "film_atoms": 12, "film_atoms_near_the_least": 3, "near_means_within_angstrom": 0.35}, "Pd–Ta": {"least_angstrom": 2.77, "mean_angstrom": 3.41, "film_atoms": 12, "film_atoms_near_the_least": 4, "near_means_within_angstrom": 0.35}}, "in_the_top_angstrom_of_a_cell_of_the_bare_face": "2 O and 2 Na", "area_angstrom2": 73.1, "film_principal_strains": [-0.0125, -0.0588], "angle_as_laid_between_film_shortest_in_plane_bond_and_face_shortest_repeat_degrees": 0.0, "k_mesh": [5, 2, 1], "electron_barrier_with_HSE06_edges_eV": 1.04, "ceramic_HSE06_gap_on_its_mesh_eV": 4.28, "barrier_range_over_the_middle_atoms_eV": 0.6, "barrier_definition": "The bulk's HSE06 conduction edge, lined up on the electrostatic potential at the slab's middle atoms, less the slab's r²SCAN+rVV10 Fermi level. The range is the span of those atoms' line-ups. That span is between single sites of a thin, relaxed slab, and isn't the mean's error. In 173 test designs the innermost atoms alone moved the mean by at most about 0.25 eV.", "bulk_HSE06_and_r2SCAN_edges_seconds_on_16_CPUs": 293, "crystals": ["NaTaO₃ is indexed in Pnma, with a = 5.504 Å, b = 7.742 Å, c = 5.435 Å, as DFT relaxed it. It started from the Crystallography Open Database's entry 2310716, which PET-MAD relaxed first."], "structure_relaxed_by_PET_MAD": {"cell_angstrom": [[0.0, 5.435, 0.0], [-13.458, 0.0, 0.0], [0.0, 0.0, 29.434]], "elements": ["O", "O", "Na", "O", "Ta", "Ta", "O", "Na", "O", "O", "O", "O", "Na", "O", "Ta", "Ta", "O", "Na", "O", "O", "O", "O", "Na", "O", "Ta", "Ta", "O", "Na", "O", "O", "O", "O", "Na", "O", "Ta", "Ta", "O", "Na", "O", "O", "O", "O", "Na", "O", "Ta", "Ta", "O", "Na", "O", "O", "O", "O", "Na", "O", "Ta", "Ta", "O", "Na", "O", "O", "Pd", "Pd", "Pd", "Pd", "Pd", "Pd", "Pd", "Pd", "Pd", "Pd", "Pd", "Pd", "Pd", "Pd", "Pd", "Pd", "Pd", "Pd", "Pd", "Pd", "Pd", "Pd", "Pd", "Pd", "Pd", "Pd", "Pd", "Pd", "Pd", "Pd", "Pd", "Pd", "Pd", "Pd", "Pd", "Pd", "Pd", "Pd", "Pd", "Pd", "Pd", "Pd", "Pd", "Pd", "Pd", "Pd", "Pd", "Pd"], "positions_angstrom": [[-0.742, 2.778, 5.554], [-7.505, 2.394, 5.5], [-2.934, 2.764, 6.199], [-9.87, 4.863, 6.743], [-6.6, 2.755, 6.979], [-13.196, 2.761, 7.012], [-3.122, 0.544, 6.775], [-9.676, 2.643, 6.118], [-5.266, 4.085, 6.868], [-11.685, 1.618, 7.057], [-12.685, 4.512, 7.476], [-5.806, 1.216, 7.7], [-1.227, 0.015, 8.257], [-7.878, 3.179, 8.258], [-4.254, 5.406, 8.034], [-10.954, 5.404, 8.044], [-0.876, 2.278, 8.396], [-7.748, 0.028, 8.475], [-3.192, 3.898, 8.657], [-9.702, 1.158, 8.953], [-10.445, 3.878, 9.247], [-3.39, 1.219, 9.373], [-12.334, 2.703, 10.043], [-5.603, 4.974, 9.793], [-2.276, 2.718, 9.986], [-9.039, 2.717, 9.982], [-12.241, 0.422, 9.888], [-5.39, 2.648, 10.107], [-1.087, 4.294, 10.298], [-7.465, 1.576, 10.545], [-8.15, 4.295, 10.799], [-1.139, 1.545, 11.061], [-10.214, 5.399, 11.301], [-3.416, 3.145, 11.406], [-13.345, -0.0, 11.332], [-6.605, 5.426, 11.322], [-9.995, 2.326, 11.546], [-3.241, 5.461, 11.407], [-12.273, 3.948, 11.982], [-5.209, 1.149, 12.105], [-5.907, 3.884, 12.422], [-12.343, 1.234, 12.592], [-7.904, 2.754, 13.049], [-1.148, 4.936, 13.057], [-11.26, 2.708, 13.257], [-4.573, 2.694, 13.198], [-7.715, 0.483, 13.11], [-0.852, 2.656, 13.248], [-10.096, 4.366, 13.485], [-2.909, 1.597, 13.628], [-3.657, 4.248, 14.056], [-9.998, 1.641, 14.29], [-5.763, 5.311, 14.425], [-12.336, 3.143, 14.676], [-8.904, -0.02, 14.468], [-2.244, 0.084, 14.455], [-5.462, 2.172, 14.697], [-12.308, -0.032, 14.483], [-7.753, 4.026, 15.011], [-0.742, 0.902, 15.337], [-12.306, 3.458, 16.92], [-12.297, 6.197, 17.184], [-14.573, 4.802, 16.96], [-16.832, 3.478, 16.949], [-14.591, 7.558, 17.016], [-16.818, 6.173, 17.004], [-19.047, 4.832, 17.166], [-21.297, 3.484, 16.976], [-19.04, 7.542, 16.881], [-21.291, 6.206, 16.96], [-10.076, 4.847, 16.979], [-10.066, 7.547, 16.948], [-10.738, 3.47, 19.321], [-10.727, 6.193, 19.38], [-12.98, 4.806, 19.378], [-15.219, 3.463, 19.253], [-12.984, 7.555, 19.404], [-15.223, 6.18, 19.377], [-17.46, 4.827, 19.391], [-19.716, 3.46, 19.369], [-17.466, 7.553, 19.336], [-19.714, 6.214, 19.368], [-21.95, 4.844, 19.355], [-21.955, 7.572, 19.301], [-9.175, 3.473, 21.688], [-9.175, 6.19, 21.688], [-11.418, 4.832, 21.688], [-13.661, 3.473, 21.688], [-11.418, 7.549, 21.688], [-13.661, 6.19, 21.688], [-15.904, 4.832, 21.688], [-18.147, 3.473, 21.688], [-15.904, 7.549, 21.688], [-18.147, 6.19, 21.688], [-20.39, 4.832, 21.688], [-20.39, 7.549, 21.688], [-12.166, 3.473, 23.934], [-12.166, 6.19, 23.934], [-14.409, 4.832, 23.934], [-16.652, 3.473, 23.934], [-14.409, 7.549, 23.934], [-16.652, 6.19, 23.934], [-18.895, 4.832, 23.934], [-21.138, 3.473, 23.934], [-18.895, 7.549, 23.934], [-21.138, 6.19, 23.934], [-9.923, 4.832, 23.934], [-9.923, 7.549, 23.934]]}, "structure_relaxed_by_DFT": {"cell_angstrom": [[0.0, 5.435, 0.0], [-13.458, 0.0, 0.0], [0.0, 0.0, 29.434]], "elements": ["O", "O", "Na", "O", "Ta", "Ta", "O", "Na", "O", "O", "O", "O", "Na", "O", "Ta", "Ta", "O", "Na", "O", "O", "O", "O", "Na", "O", "Ta", "Ta", "O", "Na", "O", "O", "O", "O", "Na", "O", "Ta", "Ta", "O", "Na", "O", "O", "O", "O", "Na", "O", "Ta", "Ta", "O", "Na", "O", "O", "O", "O", "Na", "O", "Ta", "Ta", "O", "Na", "O", "O", "Pd", "Pd", "Pd", "Pd", "Pd", "Pd", "Pd", "Pd", "Pd", "Pd", "Pd", "Pd", "Pd", "Pd", "Pd", "Pd", "Pd", "Pd", "Pd", "Pd", "Pd", "Pd", "Pd", "Pd", "Pd", "Pd", "Pd", "Pd", "Pd", "Pd", "Pd", "Pd", "Pd", "Pd", "Pd", "Pd", "Pd", "Pd", "Pd", "Pd", "Pd", "Pd", "Pd", "Pd", "Pd", "Pd", "Pd", "Pd"], "positions_angstrom": [[-0.742, 2.778, 5.554], [-7.505, 2.394, 5.5], [-2.934, 2.764, 6.199], [-9.87, 4.863, 6.743], [-6.6, 2.755, 6.979], [-13.196, 2.761, 7.012], [-3.122, 0.544, 6.775], [-9.676, 2.643, 6.118], [-5.266, 4.085, 6.868], [-11.685, 1.618, 7.057], [-12.685, 4.512, 7.476], [-5.806, 1.216, 7.7], [-1.227, 0.015, 8.257], [-7.878, 3.179, 8.258], [-4.254, 5.406, 8.034], [-10.954, 5.404, 8.044], [-0.876, 2.278, 8.396], [-7.748, 0.028, 8.475], [-3.192, 3.898, 8.657], [-9.702, 1.158, 8.953], [-10.445, 3.878, 9.247], [-3.39, 1.219, 9.373], [-12.334, 2.703, 10.043], [-5.603, 4.974, 9.793], [-2.276, 2.718, 9.986], [-9.039, 2.717, 9.982], [-12.241, 0.422, 9.888], [-5.39, 2.648, 10.107], [-1.087, 4.294, 10.298], [-7.465, 1.576, 10.545], [-8.161, 4.299, 10.789], [-1.142, 1.543, 11.059], [-10.23, 5.398, 11.286], [-3.424, 3.16, 11.39], [-13.346, -0.004, 11.33], [-6.605, 5.424, 11.316], [-9.989, 2.32, 11.546], [-3.23, 5.467, 11.421], [-12.274, 3.942, 11.96], [-5.209, 1.143, 12.087], [-5.919, 3.874, 12.395], [-12.334, 1.235, 12.574], [-7.908, 2.746, 12.989], [-1.133, 4.922, 13.05], [-11.253, 2.713, 13.242], [-4.568, 2.697, 13.173], [-7.702, 0.492, 13.093], [-0.842, 2.638, 13.264], [-10.122, 4.396, 13.455], [-2.92, 1.582, 13.564], [-3.668, 4.26, 14.014], [-9.989, 1.658, 14.272], [-5.764, 5.328, 14.365], [-12.342, 3.15, 14.648], [-8.894, -0.029, 14.442], [-2.245, 0.095, 14.433], [-5.459, 2.174, 14.668], [-12.326, -0.047, 14.426], [-7.762, 3.986, 14.914], [-0.73, 0.993, 15.213], [-12.295, 3.452, 16.836], [-12.287, 6.189, 17.094], [-14.548, 4.802, 16.921], [-16.817, 3.479, 16.831], [-14.574, 7.558, 16.927], [-16.804, 6.166, 16.894], [-19.034, 4.82, 17.081], [-21.28, 3.464, 16.901], [-19.029, 7.527, 16.808], [-21.276, 6.186, 16.881], [-10.066, 4.834, 16.89], [-10.06, 7.528, 16.838], [-10.726, 3.462, 19.201], [-10.71, 6.192, 19.28], [-12.964, 4.803, 19.275], [-15.212, 3.446, 19.175], [-12.967, 7.555, 19.296], [-15.205, 6.175, 19.28], [-17.439, 4.814, 19.28], [-19.697, 3.449, 19.268], [-17.455, 7.544, 19.206], [-19.698, 6.206, 19.262], [-21.935, 4.832, 19.264], [-21.946, 7.562, 19.206], [-9.16, 3.47, 21.578], [-9.16, 6.187, 21.578], [-11.402, 4.829, 21.578], [-13.646, 3.47, 21.578], [-11.402, 7.546, 21.578], [-13.646, 6.187, 21.578], [-15.888, 4.829, 21.578], [-18.131, 3.47, 21.578], [-15.888, 7.546, 21.578], [-18.131, 6.187, 21.578], [-20.374, 4.829, 21.578], [-20.374, 7.546, 21.578], [-12.15, 3.47, 23.824], [-12.15, 6.187, 23.824], [-14.393, 4.829, 23.824], [-16.636, 3.47, 23.824], [-14.393, 7.546, 23.824], [-16.636, 6.187, 23.824], [-18.879, 4.829, 23.824], [-21.122, 3.47, 23.824], [-18.879, 7.546, 23.824], [-21.122, 6.187, 23.824], [-9.907, 4.829, 23.824], [-9.907, 7.546, 23.824]]}, "run_times": ["search of a film's placings with PET-MAD (108 atoms): 155 s on 16 vCPUs (AMD EPYC).", "r²SCAN+rVV10 relaxation of a slab, 5 runs (48 to 108 atoms): 54 to 735 s each on 16 vCPUs (AMD EPYC, Intel Xeon).", "r²SCAN+rVV10 levels of a slab (108 atoms): 105 s on 16 vCPUs (Intel Xeon)."]}